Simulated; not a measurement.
{"step": "Ni(Cp)* + H* → Ni* + CpH*", "abbreviations": {"CpH": "cyclopentadiene, C5H6", "Cp": "cyclopentadienyl, C5H5"}, "face": "NiSi(111)", "about": "Part of a network of reactions for the thermal atomic layer deposition of NiSi on itself. The slab was cut from the crystal at rev-vdW-DF2's lattice (a = 5.156, b = 3.364, c = 5.600 Å), and is 8.2 Å thick, with its lowest 57% of atoms held and Ni and Si outermost. In rev-vdW-DF2 it had the lowest surface energy, by only 1 to 3%, of 39 endings of 9 low-index faces that aren't polar, each in its smallest cell, at chemical potentials midway between those of the film's equilibria with its two neighbouring solids. In rev-vdW-DF2's tests of this slab with Cl, CO and an adatom, a finer k-mesh than the energies' moved an energy of adsorption by up to 0.01 eV (0.8%), a wider cell (where the site was the same) by 0.009 eV (0.7%), and more held layers by 0.03 eV (2.3%), where the percentages are of those energies' mean size.", "method": "Plane-wave PAW DFT in our DFT code. rev-vdW-DF2 made the structures and vibrations, from starts that learned potentials proposed, and r²SCAN+rVV10, optB88-vdW and RPBE are single points on those structures. optB88-vdW is close kin to rev-vdW-DF2, so their agreement shows little, and RPBE has no dispersion, so it binds large fragments too weakly. A star marks what is adsorbed. Each fragment is alone in its cell on a clean face, where a film that grows is crowded and rough. Energies are electronic, with no zero-point energy unless they say so. The slab is Ni42Si48, with its lowest 51 atoms held, in a cell of 1.16 nm² by 25 Å, with a dipole correction. Its k-mesh is 2×2 shifted for structures and 3×3 shifted for energies, which are extrapolated from a Gaussian smearing of 0.2 eV. Each energy had a search for lower electronic states. rev-vdW-DF2's also tested for a magnet, and the other methods have spin only where it found one. Wavenumbers are with the slab held still, so by the reduced mass the stretch of a bond to one of its atoms is too low, by up to about half where that atom is much the lighter. Reactants and products are each at their lowest found, and apart, from runs that aren't among those timed here. Atoms count as bonded within 1.22 times the sum of their covalent radii plus 0.1 Å, and hollows of different stacking aren't told apart.", "search": "The learned potential PET-MAD began 32 scans, and refined the lowest, which it also tried at 24 other places. Another learned potential climbed from 32 copies of the lowest tops. DFT tried 2 of the lowest paths, and a lower one may exist. Moves between sites and conformers are taken to be faster than the step. One calculator jumped between all these structures, which is the likely cause of any warning on its trajectory's energy.", "known_errors": ["Against 15 barriers of small molecules on Ru, Rh, Ir and NiAl, derived from measurements (three are those of functionals that match molecular beams, one of them RPBE), the mean absolute error was 0.41 eV (46% of the mean size) in rev-vdW-DF2, 0.50 (55%) in r²SCAN+rVV10, 0.35 (39%) in optB88-vdW and 0.16 (18%) in RPBE. On average rev-vdW-DF2 put the 7 from the gas 0.56 eV (77%) too low, the 5 splittings on the surface 0.29 eV (31%) too low and the 3 recombinations 0.28 eV (22%) too high. In rev-vdW-DF2, 29 differences between them of over 0.2 eV (0.87 on average) were 58% off, and 86% had the right sign. So rev-vdW-DF2 missed our pass mark (0.2 eV and 25%, with differences under 50% off and 85% right in sign). RPBE met it. Trends between faces are barely tested. No measured case had a halogen, a precursor or a large ligand, or was on Mo or a silicide.", "In all 26 whole reactions that were checked against tabulated enthalpies (of metal halides, carbonyls and RuO₄), all four methods put the way from the gaseous precursor to the film too far uphill, by a mean 1.6 to 1.9 eV a molecule (47% to 57% of the mean size). Their spread doesn't show this error, and how it's shared among the steps is unknown.", "A random 162 steps were searched again on PET-MAD alone, about three times as hard and from another seed. In rev-vdW-DF2 its top was over 0.1 eV lower (about 14% of a typical barrier) in 24, and that much higher in 11. Only 10 of the lower ones were converged saddles that lead to the products, and those were at most 0.5 eV lower.", "As a test of the program alone, VASP made r²SCAN+rVV10 single points on the same structures for 1099 steps of smaller fragments without spin. Its barriers differed from our DFT code's by a mean 0.004 eV (0.6% of their mean size), and by at most 0.03."], "outcome": "The top is a saddle that was converged on DFT's forces, with a negative curvature along its mode. DFT relaxations from its two sides gave the structures before and after it. Those could stop at 0.05 eV/Å, so either may be a shelf and no true minimum. It's the highest point of a path of several stages, not all of which DFT followed.", "top_above_the_reactants_eV": {"rev-vdW-DF2": 1.54, "r²SCAN+rVV10": 1.72, "optB88-vdW": 1.6, "RPBE": 1.63, "range": "0.18 eV, 11% of their mean size (0.18 eV without RPBE)"}, "reaction_energy_eV": {"rev-vdW-DF2": 0.06, "r²SCAN+rVV10": 0.08, "optB88-vdW": 0.14, "RPBE": 0.3, "range": "0.24 eV, 166% of their mean size (0.08 eV without RPBE)", "signs": "agree"}, "rates": {"about": "By transition-state theory, at kT/h over the highest in free energy of the top and the two sides, with no tunnelling, diffusion or count of equivalent paths. Where two fragments meet, a constant is per site, and is to be multiplied by both coverages. The adsorbate's atoms vibrate harmonically on a rigid slab, with imaginary modes and those under 50 cm⁻¹ raised to that, which understates the entropy of what is loosely bound.", "°C": [200, 300, 400], "forward": {"rev-vdW-DF2_zero_point_change_to_the_top_eV": -0.12, "rev-vdW-DF2_prefactor_over_the_top_at_300_°C_per_s": "1.3e+13", "log10_rate_constant_per_s": {"rev-vdW-DF2": [-2.1, 0.6, 2.5], "r²SCAN+rVV10": [-4.1, -1.0, 1.2], "optB88-vdW": [-2.8, 0.1, 2.1], "RPBE": [-3.0, -0.2, 1.9], "range": [2.0, 1.6, 1.3], "range_without_RPBE": [2.0, 1.6, 1.3]}}, "backward": {"rev-vdW-DF2_zero_point_change_to_the_top_eV": -0.2, "rev-vdW-DF2_prefactor_over_the_top_at_300_°C_per_s": "8.8e+14", "log10_rate_constant_per_s": {"rev-vdW-DF2": [1.1, 3.7, 5.5], "r²SCAN+rVV10": [-0.6, 2.3, 4.3], "optB88-vdW": [1.4, 3.9, 5.7], "RPBE": [2.8, 5.1, 6.7], "range": [3.4, 2.8, 2.4], "range_without_RPBE": [2.0, 1.6, 1.4]}}}, "in_rev-vdW-DF2": {"apart": {"Ni(Cp)*": "Ni to 1 Ni and 3 Si", "H*": "H to 1 Si", "Ni*": "Ni to 3 Ni and 3 Si", "CpH*": "C to 1 Si (×3); C to 1 Ni"}, "along_the_path": {"before": {"eV_against_the_top_on_the_structures_mesh": -1.37, "parting_Ni1–C8_Å": 2.13, "forming_C2–H12_Å": 3.38, "bonded": "Ni to 2 Ni and 3 Si; H to 1 Si"}, "top": {"eV_against_the_top_on_the_structures_mesh": 0.0, "parting_Ni1–C8_Å": 2.07, "forming_C2–H12_Å": 1.65, "bonded": "Ni to 2 Ni and 3 Si; H to 1 Ni"}, "after": {"eV_against_the_top_on_the_structures_mesh": -0.96, "parting_Ni1–C8_Å": 2.07, "forming_C2–H12_Å": 1.1, "bonded": "Ni to 2 Ni and 3 Si"}}, "at_the_top": {"bonds_to_the_slab_Å": {"Ni1–Si(s)": [2.27, 2.29, 2.34], "Ni1–Ni(s)": [2.54, 2.67], "H12–Ni(s)": [1.72]}, "own_bonds_Å": {"C2–C4": 1.43, "C4–C6": 1.39, "Ni1–C8": 2.07, "C6–C8": 1.44, "Ni1–C10": 2.17, "C2–C10": 1.47, "C8–C10": 1.43}, "bader_charge_e": -0.36, "bader_charges_e": {"Ni1": -0.11, "C2": -0.08, "C4": -0.03, "C6": -0.05, "C8": -0.12, "C10": -0.12}, "work_function_eV": {"clean": 4.92, "with_it": 4.45}, "d_band_centre_of_the_bonded_atoms_when_clean_eV": -2.1, "largest_move_of_a_slab_atom_Å": 0.18, "wavenumbers_cm-1": "1068i 54 62 87 129 156 193 195 216 333 561 576 683 745 780 786 800 819 841 873 959 987 1030 1042 1080 1127 1240 1282 1325 1387 1434 3095 3107 3114 3120 3131", "structure_Å": "Ni1 0.00 0.00 0.57; C2 -1.99 0.65 2.67; H3 -2.99 0.42 3.05; C4 -1.30 1.88 2.91; H5 -1.78 2.85 3.05; C6 0.07 1.67 2.80; H7 0.85 2.43 2.87; C8 0.31 0.26 2.60; H9 1.24 -0.25 2.86; C10 -0.96 -0.38 2.48; H11 -1.15 -1.44 2.63; H12 -2.72 1.10 1.27; Ni(s) 1.23 0.98 -1.42; Si(s) -0.74 1.88 -0.61; Si(s) -1.15 -1.76 -0.26; Ni(s) -2.55 0.20 -0.19; Si(s) 2.11 -0.72 0.05"}}, "run_times": ["a search for a fragment's poses with the learned potential PET-MAD (101 atoms): 311 s on 16 vCPUs (AMD EPYC).", "a search for a step's saddles with the learned potential PET-MAD (102 atoms): 3,612 s on 16 vCPUs (AMD EPYC).", "rev-vdW-DF2 search for a saddle and its ends in our DFT code, with the learned potential PET-MAD choosing the steps (102 atoms): 2,077 s on 16 vCPUs (AMD EPYC).", "rev-vdW-DF2 relaxation of a slab in our DFT code (90 atoms): 40 s on 16 vCPUs (AMD EPYC).", "rev-vdW-DF2 single point on a slab in our DFT code, with a search for lower electronic states, 3 runs (90 to 102 atoms): 27 to 364 s each on 16 vCPUs (AMD EPYC).", "r²SCAN+rVV10 single point on a slab in our DFT code, with a search for lower electronic states, 2 runs (90 to 102 atoms): 126 to 265 s each on 16 vCPUs (AMD EPYC).", "optB88-vdW single point on a slab in our DFT code, with a search for lower electronic states, 2 runs (90 to 102 atoms): 44 to 51 s each on 16 vCPUs (AMD EPYC).", "RPBE single point on a slab in our DFT code, with a search for lower electronic states, 2 runs (90 to 102 atoms): 29 to 57 s each on 16 vCPUs (AMD EPYC).", "searches for saddles and their ends with a learned potential, and not DFT (102 atoms): 24 s on one shared H100.", "rev-vdW-DF2 force constants of an adsorbate by finite differences in our DFT code, 2 runs (102 atoms): 781 to 836 s each on 16 vCPUs (AMD EPYC)."]}